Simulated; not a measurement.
{"fragment": "SiCl2", "formula": "SiCl2", "face": "NbSi₂(10-12)", "about": "Part of a network of reactions for the thermal atomic layer deposition of NbSi2 on itself. The slab was cut from the crystal at rev-vdW-DF2's lattice (a = 4.810, c = 6.607 Å), and is 7.6 Å thick, with its lowest 52% of atoms held and Si outermost. In rev-vdW-DF2 it had the lowest surface energy, by only 1 to 3%, of 24 endings of 6 low-index faces that aren't polar, each in its smallest cell, at chemical potentials midway between those of the film's equilibria with its two neighbouring solids. In rev-vdW-DF2's tests of this slab with Cl, CO and an adatom, a finer k-mesh than the energies' moved an energy of adsorption by up to 0.006 eV (0.5%), a wider cell (where the site was the same) by 0.01 eV (1.0%), and more held layers by 0.03 eV (2.5%), where the percentages are of those energies' mean size.", "method": "Plane-wave PAW DFT. rev-vdW-DF2 made the structures and vibrations, from starts that learned potentials proposed, and r²SCAN+rVV10, optB88-vdW and RPBE are single points on those structures. optB88-vdW is close kin to rev-vdW-DF2, so their agreement shows little, and RPBE has no dispersion, so it binds large fragments too weakly. A star marks what is adsorbed. Each fragment is alone in its cell on a clean face, where a film that grows is crowded and rough. Energies are electronic, with no zero-point energy unless they say so. The slab is Nb27Si60, with its lowest 45 atoms held, in a cell of 1.53 nm² by 25 Å, with a dipole correction. Its k-mesh is 2×2 shifted for structures and 3×3 shifted for energies, which are extrapolated from a Gaussian smearing of 0.2 eV. Each energy had a search for lower electronic states. rev-vdW-DF2's also tested for a magnet, and the other methods have spin only where it found one. Free molecules and solids were relaxed in rev-vdW-DF2 too, in cells and meshes of their own, and each method has one cutoff for them and the slab. Atoms count as bonded within 1.22 times the sum of their covalent radii plus 0.1 Å, and hollows of different stacking aren't told apart. Wavenumbers are with the slab held still, so by the reduced mass the stretch of a bond to one of its atoms is too low, by up to about half where that atom is much the lighter.", "search": "The learned potential PET-MAD relaxed 112 starts, which were made by docking it at random sites. It then tried 64 changes to the lowest. Another learned potential relaxed 144 more starts. DFT relaxed 5 of the proposed structures.", "known_errors": ["Against 9 binding energies of H, O and small molecules on Ru, Rh and Ir, derived from measurements, the mean absolute error was 0.33 eV (29% of the mean size) in rev-vdW-DF2, 0.49 (43%) in r²SCAN+rVV10, 0.33 (29%) in optB88-vdW and 0.29 (25%) in RPBE. In rev-vdW-DF2, all of them were too strong. RPBE's error is mostly that of NH₃ and two alkanes, which it binds too weakly or not at all. In rev-vdW-DF2, 7 differences between them of over 0.2 eV (0.61 on average) were 25% off, and 100% had the right sign. So rev-vdW-DF2 missed our pass mark (0.2 eV and 25%, with differences under 50% off and 85% right in sign). Trends between faces are barely tested. No measured case had a halogen, a precursor or a large ligand, or was on Mo or a compound.", "A random 75 early fragments were searched again, about three times as hard and from another seed. In rev-vdW-DF2 that found a state over 0.1 eV lower (3% of a mean formation energy) in 6 of them, by at most 0.8 eV. The larger ones among them had had about 50 to 65 starts on PET-MAD, where later ones have 112."], "first_starts_that_became_something_else_on_PET-MAD": {"SiCl* + Cl*": 30, "2 Cl* + Si*": 3}, "adsorption_energy_eV": {"reaction": "SiCl2(g) → SiCl2*", "rev-vdW-DF2": -2.05, "r²SCAN+rVV10": -2.34, "optB88-vdW": -2.02, "RPBE": -1.42, "range": "0.92 eV, 47% of their mean size (0.32 eV without RPBE)", "signs": "agree"}, "formation_energy_eV": {"reaction": "2 HCl(g) + SiH4(g) → SiCl2* + 3 H2(g)", "rev-vdW-DF2": -2.25, "r²SCAN+rVV10": -2.26, "optB88-vdW": -2.27, "RPBE": -1.5, "range": "0.77 eV, 37% of their mean size (0.02 eV without RPBE)", "signs": "agree"}, "desorption": {"about": "Whole, by detailed balance with an ideal gas, assuming that every collision sticks with no barrier, on 15 sites a nm². It may react sooner. The adsorbate's atoms vibrate harmonically on a rigid slab, with imaginary modes and those under 50 cm⁻¹ raised to that, which understates the entropy of what is loosely bound.", "°C": [200, 300, 400], "rev-vdW-DF2_zero_point_change_on_adsorbing_eV": 0.04, "free_energy_of_adsorption_at_10_Pa_eV": {"rev-vdW-DF2": [-0.77, -0.52, -0.27], "r²SCAN+rVV10": [-1.06, -0.81, -0.56], "optB88-vdW": [-0.74, -0.49, -0.24], "RPBE": [-0.14, 0.11, 0.36]}, "log10_rate_constant_per_s": {"rev-vdW-DF2": [-4.3, -0.7, 1.8], "r²SCAN+rVV10": [-7.4, -3.3, -0.4], "optB88-vdW": [-4.0, -0.4, 2.0], "RPBE": [2.5, 4.9, 6.5], "range": [9.9, 8.2, 6.9], "range_without_RPBE": [3.4, 2.9, 2.4]}}, "in_rev-vdW-DF2": {"bonded": "Si to 1 Nb and 1 Si", "bonds_to_the_slab_Å": {"Si2–Nb(s)": [2.53], "Si2–Si(s)": [2.57]}, "own_bonds_Å": {"Cl1–Si2": 2.08, "Si2–Cl3": 2.08}, "bader_charge_e": -0.21, "bader_charges_e": {"Cl1": -0.73, "Si2": 1.25, "Cl3": -0.73}, "work_function_eV": {"clean": 4.98, "with_it": 5.1}, "d_band_centre_of_the_bonded_atoms_when_clean_eV": 0.64, "largest_move_of_a_slab_atom_Å": 0.1, "wavenumbers_cm-1": "23 50 53 111 126 169 235 503 511", "poses_and_their_eV_above_it_on_the_structures_mesh": [["Si to 1 Nb and 1 Si", 0.0], ["Si to 1 Nb and 2 Si; Cl to 1 Nb", 0.03], ["Si to 1 Nb and 1 Si; Cl to 1 Nb", 0.04], ["Si to 1 Nb and 1 Si; Cl to 1 Nb", 0.05], ["Si to 1 Nb and 1 Si", 0.09]], "structure_Å": "Cl1 0.00 0.00 2.87; Si2 0.97 -1.40 1.68; Cl3 1.32 -2.99 2.99; Nb(s) 1.73 -1.21 -0.72; Si(s) -0.67 -2.42 -0.01"}, "run_times": ["a search for a fragment's poses with the learned potential PET-MAD (90 atoms): 561 s on 16 vCPUs (AMD EPYC).", "relaxations with a learned potential, and not DFT (90 atoms): 24 s on one shared H100.", "rev-vdW-DF2 relaxation of a slab, 6 runs (87 to 90 atoms): 33 to 115 s each on 16 vCPUs (AMD EPYC).", "rev-vdW-DF2 single point on a slab, with a search for lower electronic states, 4 runs (87 to 90 atoms): 16 to 373 s each on 16 vCPUs (AMD EPYC).", "r²SCAN+rVV10 single point on a slab, with a search for lower electronic states, 2 runs (87 to 90 atoms): 89 to 175 s each on 16 vCPUs (AMD EPYC).", "optB88-vdW single point on a slab, with a search for lower electronic states, 2 runs (87 to 90 atoms): 48 to 59 s each on 16 vCPUs (AMD EPYC).", "RPBE single point on a slab, with a search for lower electronic states, 2 runs (87 to 90 atoms): 24 to 46 s each on 16 vCPUs (AMD EPYC).", "rev-vdW-DF2 force constants of an adsorbate by finite differences in the DFT code (90 atoms): 348 s on 16 vCPUs (AMD EPYC)."]}